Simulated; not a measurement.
{"formula": "CaScMg2Au4", "space_group": "R-3m", "property": "relaxed structure and formation energy", "method": {"name": "r²SCAN", "program": "our DFT code", "known_error": "On alloys and other crystals with few anions or none in our tests, it missed measured formation enthalpies by 0.05 eV per atom and volumes by 1.5% on average. Its competing phases and elements may have used any of our builds. Put on one zero, their energies agreed within 0.13 meV per atom in nine of ten, but about one magnetic run in fifty ended in another state."}, "notes": ["A learned potential took the relaxation's first steps, and DFT finished it. No distortion of lower symmetry was looked for, except any that an order of spins or orbitals brings, so the crystal may be unstable against one.", "The values with spin–orbit coupling rest on a further run, with no atom moved. All the others leave it out. In our tests on six compounds, our DFT code and VASP differed by 0.01 eV per atom on average in the coupling's effect on the formation energy.", "The hull is built from a list of measured and predicted phases of these elements, in the same method. Most of those were relaxed by a learned potential and then loosely by DFT, which in a few left the potential's cell as it was.", "In our tests the cohesive energies of 22 transition metals missed by 0.4 eV per atom on average, and a compound carries its elements' errors in proportion.", "The states at the Fermi level are averaged over about 0.1 eV.", "A label such as Au1 counts that element's sites, in the structure's order.", "Our list of phases has no other structure of this formula, so none was compared."], "values": {"formation_energy_eV_per_atom": -0.729, "energy_above_hull_meV_per_atom": 27, "cohesive_energy_eV_per_atom": 3.63, "band_gap_eV": 0.0, "states_at_fermi_level_per_eV_per_atom": 0.51, "unenhanced_sommerfeld_coefficient_mJ_per_K2_per_mol_of_atoms": 1.21, "density_g_per_cm3": 9.78, "volume_Å3_per_atom": 19.56, "magnetic_order": "none", "formation_energy_with_spin_orbit_eV_per_atom": -0.748, "band_gap_with_spin_orbit_eV": 0.0, "states_at_fermi_level_with_spin_orbit_per_eV_per_atom": 0.46, "dimensions_of_bonding": 3, "is_polar": false, "nearest_neighbours_Å": {"Sc–Au": 2.77, "Mg–Au": 2.83, "Ca–Au": 3.0}, "neighbours": {"Ca": "8 Au (6 at 3.00 and 2 at 3.11 Å) and 6 Mg at 3.42 Å", "Sc": "8 Au (2 at 2.77 and 6 at 2.89 Å) [cube]", "Mg": "8 Au at 2.83 to 3.25 Å, 3 Sc at 3.37 Å and 3 Ca at 3.42 Å", "Au1": "4 Mg (1 at 2.83 and 3 at 2.95 Å), 3 Sc at 2.89 Å, 1 Ca at 3.11 Å and 6 Au (3 at 3.26 and 3 at 3.34 Å)", "Au2": "1 Sc at 2.77 Å, 4 Mg (3 at 2.87 and 1 at 3.25 Å), 3 Ca at 3.00 Å and 3 Au at 3.34 Å"}, "lowest_mixture_of_other_formulas": [{"formula": "ScMgAu2", "space_group": "Fm-3m", "share_of_atoms": 0.5, "formation_energy_eV_per_atom": -0.781, "structure_is_from": "the Materials Project"}, {"formula": "MgAu", "space_group": "Pm-3m", "share_of_atoms": 0.25, "formation_energy_eV_per_atom": -0.61, "structure_is_from": "the Materials Project"}, {"formula": "CaAu", "space_group": "P2_1/m", "share_of_atoms": 0.25, "formation_energy_eV_per_atom": -0.853, "structure_is_by_analogy": true}], "energy_above_that_mixture_meV_per_atom": 27}, "structure": {"cell": {"a": 4.759, "c": 23.94}, "sites": [["Ca", "3a", 0, 0, 0], ["Sc", "3b", 0, 0, 0.5], ["Mg", "6c", 0, 0, 0.2483], ["Au", "6c", 0, 0, 0.1299], ["Au", "6c", 0, 0, 0.3841]], "relaxed_in": "r²SCAN", "before_relaxation": {"source": "a calculated one from the Alexandria database", "space_group": "R-3m", "cell": {"a": 4.818, "c": 23.896}, "sites": [["Ca", "3a", 0, 0, 0], ["Sc", "3b", 0, 0, 0.5], ["Mg", "6c", 0, 0, 0.2492], ["Au", "6c", 0, 0, 0.13], ["Au", "6c", 0, 0, 0.3818]]}}, "notes_on_the_results": {"notes": ["The formation energy is relative to fcc Ca, hcp Sc (ferromagnetic in r²SCAN, unlike the real metal; the moments lower that metal by about 40 meV per Sc atom), hcp Mg and fcc Au.", "No lower state came from starting with parallel or opposed spins."]}, "run_times": {"relaxation_and_ground_state": ["The learned potential PET-MAD, first guess at the structure, which DFT may not use (8 atoms): 8 s on 4 vCPUs (Intel Xeon).", "Our DFT code, r²SCAN single point, 8 runs: from 9 s (8 atoms, 64 k-points, spin-polarised) to 29 s (16 atoms, 121 k-points, spin-polarised, light settings) on 4 vCPUs, summing to 2.0 min.", "Our DFT code, r²SCAN single point, 2 runs (16 atoms, 128 k-points, spin-polarised, light settings): 17 to 19 s each on 16 vCPUs (AMD EPYC).", "Our DFT code, r²SCAN relaxation (8 atoms, 256 k-points, 6 steps): 27 s on 4 vCPUs (Intel Xeon).", "Our DFT code, r²SCAN single point with band energies (8 atoms, 256 k-points, bands at 154 k-points): 9 s on 16 vCPUs (AMD EPYC).", "Our DFT code, r²SCAN single point with density of states (8 atoms, 108 k-points, 864-point k-mesh for the density of states): 17 s on 4 vCPUs (Intel Xeon).", "Our DFT code, r²SCAN+SOC single point with density of states (8 atoms, 108 k-points, 864-point k-mesh for the density of states): 17 s on 16 vCPUs (AMD EPYC).", "Together these used 28 vCPU-minutes."]}}